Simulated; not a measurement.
{"formula": "Sr2LaSe3", "space_group": "C2/m", "property": "band gap", "method": {"name": "HSE06, without phonons or spin–orbit coupling", "program": "dft", "known_error": "In our tests HSE06 closed several narrow gaps, of up to 0.3 eV, and an optical one of 0.75 eV. A zero can also be false where the real crystal has a lower symmetry."}, "notes": ["The calculation keeps the crystal's symmetry, so it could miss a gap that needs orbitals or charges to order, or atoms to pair."], "values": {"band_gap_eV": 0.0}, "structure": {"cell": {"a": 7.541, "b": 13.072, "c": 7.572, "beta": 109.4}, "sites": [["Sr", "2a", 0, 0, 0], ["Sr", "2d", 0, 0.5, 0.5], ["Sr", "4g", 0, 0.3342, 0], ["La", "4h", 0, 0.1668, 0.5], ["Se", "4i", 0.2456, 0, 0.7458], ["Se", "8j", 0.2497, 0.168, 0.2532]], "relaxed_in": "r²SCAN+rVV10", "starting_structure": "a calculated one from the Alexandria database"}, "ground_state": {"method": "r²SCAN+rVV10", "program": "dft", "energy_above_hull_meV_per_atom": 46, "band_gap_eV": 0.0, "magnetic_order": "none"}, "run_times": {"this_property": ["HSE06 single point with band energies (12 atoms, 36 k-points, bands at 10 k-points): 50 s on 16 vCPUs (Intel Xeon)."]}}